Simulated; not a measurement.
{"formula": "C10H11Br3N4NiO", "space_group": "P-1", "property": "band gap", "method": {"name": "HSE06, without phonons or spin–orbit coupling", "program": "dft", "known_error": "In our tests on 44 magnetic insulators of 3d metals, HSE06 missed the measured gap, mostly an edge of absorption, by 0.7 eV on average, and was usually too wide."}, "notes": ["The least direct gap is taken within one spin.", "Excitations within a partly filled d shell can absorb light far below this gap.", "Coordinates of k are in the reciprocal axes of the conventional cell.", "The remaining notes are on the crystal's structure and ground state.", "r²SCAN+rVV10 can choose the wrong magnetic order, or give one to a crystal that really has none."], "caution": "The crystal's structure or ground state is in some doubt; see the notes after the results.", "values": {"band_gap_eV": 3.69, "gap_type": "indirect", "valence_top_at": "zone-boundary point k = (−0.5, 0.5, 0.5)", "conduction_bottom_at": "Γ", "least_direct_gap_eV": 3.72, "least_direct_gap_at": "zone-boundary point k = (0, 0.5, −0.5)"}, "structure": {"cell": {"a": 8.117, "b": 9.351, "c": 10.509, "alpha": 90.38, "beta": 102.92, "gamma": 112.29}, "sites": [["Ni", "2i", 0.086, 0.1085, 0.1632], ["C", "2i", 0.0125, 0.387, 0.1834], ["C", "2i", 0.0795, 0.5134, 0.826], ["C", "2i", 0.2149, 0.4437, 0.248], ["C", "2i", 0.254, 0.818, 0.9222], ["C", "2i", 0.2653, 0.5702, 0.8865], ["C", "2i", 0.3547, 0.7258, 0.9363], ["C", "2i", 0.3706, 0.9364, 0.2464], ["C", "2i", 0.408, 0.866, 0.6265], ["C", "2i", 0.4232, 0.3188, 0.3225], ["C", "2i", 0.4501, 0.1765, 0.3155], ["O", "2i", 0.0059, 0.0545, 0.3373], ["N", "2i", 0.0745, 0.7632, 0.8641], ["N", "2i", 0.2708, 0.3146, 0.2512], ["N", "2i", 0.3124, 0.05, 0.2359], ["N", "2i", 0.4597, 0.0175, 0.6714], ["H", "2i", 0.0074, 0.3925, 0.7865], ["H", "2i", 0.0541, 0.0546, 0.6488], ["H", "2i", 0.0931, 0.1103, 0.4195], ["H", "2i", 0.2434, 0.4997, 0.3471], ["H", "2i", 0.2926, 0.5327, 0.1923], ["H", "2i", 0.2962, 0.8202, 0.1979], ["H", "2i", 0.3153, 0.9405, 0.9579], ["H", "2i", 0.338, 0.4932, 0.8936], ["H", "2i", 0.3873, 0.0877, 0.6466], ["H", "2i", 0.5002, 0.7747, 0.9836], ["H", "2i", 0.4727, 0.5779, 0.6167], ["Br", "2i", 0.144, 0.1587, 0.9351], ["Br", "2i", 0.1823, 0.7523, 0.5132], ["Br", "2i", 0.2822, 0.2774, 0.6037]], "relaxed_in": "r²SCAN+rVV10", "starting_structure": "a measured one from the Crystallography Open Database"}, "ground_state": {"method": "r²SCAN+rVV10", "program": "dft", "energy_above_hull_meV_per_atom": 236, "band_gap_eV": 2.41, "magnetic_order": "ferromagnetic", "kind_of_order_is_decided_in_this_method": false}, "notes_on_the_results": {"notes": ["Both edges belong to the majority spin.", "The remaining notes are on the crystal's structure and ground state.", "Its volume ends 5% smaller than in the measured structure from which it began. The calculation leaves out thermal and zero-point expansion.", "The magnetic order is undecided, since the lowest states are too close to rank with confidence.", "The gap depends on the order: in r²SCAN+rVV10 and on the same k-points, another state, with opposed spins and no net moment, has a gap that is 0.05 eV wider."]}, "run_times": {"this_property": ["HSE06 single point with band energies (60 atoms, 12 k-points, bands at 6 k-points, spin-polarised): 2.6 min on 32 vCPUs (Intel Xeon)."]}}